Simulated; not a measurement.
{"formula": "Ca3WO6", "space_group": "R-3", "property": "point defect", "of": {"defect": "Li on Ca's site"}, "method": {"name": "r²SCAN supercell at one k-point, searched from several starting structures in PBEsol, corrected for its size, and set against HSE06's band edges", "program": "VASP 6.6.1, with our DFT code for the band edges and the permittivity, and pydefect 0.10.1 for the correction", "known_error": "Twenty-four acceptors' levels were 0.26 eV from measured ones on average, and mostly too deep, and localised holes were up to 0.8 eV too deep; formation energies were 0.5 eV off for Schottky and Frenkel pairs, nearly all in halides, and a like calculation of neutral oxygen vacancies was 0.8 eV off."}, "notes": ["Charges from +1 to −1 were calculated, in a supercell of 80 atoms whose images lie 11.0 Å apart. There, at one mean-value k-point, away from Γ, VASP relaxed ten defect structures with PBEsol, and then, with r²SCAN, the best at each charge that the defect held. A relaxation stops, often at its first step in the second functional, once it is predicted to gain under 4 meV more in the first or 8 meV in the second, and that gain is counted. One that runs out of steps may have up to 50 meV left. The size correction (after Kumagai and Oba) uses a static permittivity of 12.3 to 14.2 by axis.", "This Li has no valence electron left to give once the defect's charge is −1, so at +1 the further holes are on the host's atoms. Only the nearest neighbours are listed, so longer bonds may be left out. In such a compound of W, HSE06's gap may be too wide as well as too narrow, and the levels' depths err with it. The edges' error also passes into the formation energies of charged states, and of those with a shallow or localised carrier.", "The remaining notes are on the crystal's structure and ground state.", "In a wide-gap oxide of Ti, V, Nb, Ta, Mo or W, the gap in r²SCAN is typically 0 to 15% below the measured edge of absorption, by our tests."], "caution": "Some of these results are doubtful; see the notes after them.", "values": {"host_band_gap_eV": 4.88, "stable_charges": [1, 0, -1], "transition_levels": [{"charges": "+1/0", "above_valence_band_eV": null, "below_conduction_band_eV": null}, {"charges": "0/-1", "above_valence_band_eV": 1.59, "below_conduction_band_eV": 3.28, "kind": "hole localised at the defect"}], "formation_energy_with_fermi_level_at_valence_band_top_eV": {"+1": 1.37, "0": 1.58, "-1": 3.17}, "formation_energy_with_fermi_level_in_mid_gap_eV": 0.73, "growth_for_these_energies": {"favours_the_defect": "most", "chemical_potentials_from_elements_at_0_K_eV": {"Li": -2.8, "Ca": -5.61}, "in_equilibrium_with": ["O₂ gas at 1000 K and 1 bar", "solid CaWO₄ from the Materials Project", "solid Li₄WO₅ (structure by analogy)"]}, "unpaired_electrons": {"+1": 0, "0": 1, "-1": 0}, "capture_of_a_carrier": {"charge_before": 0, "captures": "electron", "zero_phonon_line_eV": 3.28, "relaxation_energy_eV": 1.44, "mean_phonon_energy_meV": 55, "huang_rhys_factor": 26.0, "classical_barrier_to_nonradiative_capture_eV": 0.59, "emission_peak_if_radiative_eV": 1.85, "emission_width_at_300_K_eV": 0.75}}, "structure": {"cell": {"a": 9.358, "c": 10.968}, "sites": [["Ca", "18f", 0.0415, 0.2697, 0.2057], ["W", "3a", 0, 0, 0], ["W", "3b", 0, 0, 0.5], ["O", "18f", 0.0261, 0.1773, 0.896], ["O", "18f", 0.0275, 0.1852, 0.4039]], "relaxed_in": "r²SCAN", "starting_structure": "a calculated one from the Alexandria database"}, "ground_state": {"method": "r²SCAN", "program": "our DFT code", "energy_above_hull_meV_per_atom": 0, "magnetic_order": "none"}, "notes_on_the_results": {"notes": ["Aligned by the mean electrostatic potential, HSE06's valence-band top lies 0.71 eV below r²SCAN's, and its conduction-band bottom 0.45 eV above r²SCAN's, whose gap is 3.71 eV with the supercell's settings. These values leave out spin–orbit coupling, which narrows the ground state's gap by 0.07 eV. Unless it is said below, a deep level stays put while those edges move, so its depth changes by that edge's shift.", "The level (+1/0) isn't settled, since if the localised hole comes out too deep, it comes out too near the valence band. The crossing (+1/−1) doesn't depend on that, and lies 0.90 eV above the valence-band top. At the level (0/−1) the hole is localised on a pair of O that were 2.69 Å apart. Its energy is taken from the orbital that it empties, in the distorted cell with that orbital filled, since r²SCAN would spread it out, and moves with the valence-band top from r²SCAN to HSE06.", "At a charge of −1, it has 4 O at 2.00 to 2.46 Å, where Ca had 6 O at 2.29 to 2.44 Å (of which 2 O are now 2.69 to 3.23 Å away), and lies 0.5 Å off the site. At a charge of +1, it has 5 O at 2.05 to 2.41 Å, where Ca had 6 O at 2.29 to 2.44 Å (of which 1 O is now 3.03 Å away), and lies 0.3 Å off the site, and one O atom has moved 0.9 Å towards the defect's site, and two O have formed a bond of 1.51 Å. At a charge of 0 the defect has the localised hole. It is shared by two O, which close from 2.69 to 2.30 Å and hold 59% and 30% of its orbital.", "At a charge of 0 the defect can capture an electron from the conduction-band bottom, which frees 3.28 eV. The atoms then move, by 3.3 amu^½ Å in mass-weighted distance, and give 1.44 eV to phonons, so the emission peaks at 1.85 eV. Of that relaxation, 0.37 eV is the correction for the cell's size, mostly for the ions' polarisation beyond it. The motion and its forces are only those within the cell. By the forces that set off that motion, the phonons' mean energy is 55 meV, and so the Huang–Rhys factor is 26. That makes the band 0.66 eV wide at half its height in the cold, and 0.75 eV at 300 K. The two states' parabolas cross 0.59 eV up, which is the classical barrier to capture without light. Any error in HSE06's gap passes into these energies. Stiff modes rule the phonons' mean energy, so the Huang–Rhys factor is a lower bound. The electron is taken from its band's edge, though by this method it first traps itself in this crystal, by 0.63 eV, which would lower the zero-phonon line by as much. In our tests in GaN, this method's emission peaks were 0.15 to 0.9 eV too low.", "By this method a hole also traps itself in the perfect crystal, by 0.87 eV, so no more than the rest of its depth binds it to the defect.", "These numbers aren't settled, and are only for information. Counted from the valence-band top, the runs put the level (+1/0) at 0.20 eV.", "O₂ is taken as no richer than at 1000 K and 1 bar, and all else is at 0 K. With the Fermi level less than 1.71 eV below the conduction-band bottom its energy is below zero, so it would form until it had pushed the Fermi level back."]}, "run_times": {"this_property": ["Our DFT code, r²SCAN single point (20 atoms, 54 k-points): 12 s on 4 vCPUs (AMD EPYC).", "Our DFT code, HSE06 single point with band energies (20 atoms, 3×3×3 k-mesh, bands at 2 k-points): 48 s on 16 vCPUs (AMD EPYC).", "Our DFT code, r²SCAN single point with band energies (20 atoms, 81 k-points, bands at 4 k-points): 12 s on 4 vCPUs (AMD EPYC).", "Our DFT code, r²SCAN DFPT Γ-point phonons, permittivity and Born charges with their ground state (20 atoms, 54 k-points, further k-points of its own for the field's response): 42 s on 16 vCPUs (AMD EPYC).", "pydefect, finite-size charge corrections, 23 runs: 2 to 4 s each on 4 vCPUs (Intel Xeon), summing to 56 s.", "Its runs, timed or not, include those on the perfect crystal, and any on an element, but not those behind its hull of competing phases."]}}